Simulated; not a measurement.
{"formula": "Rb4CrS4", "space_group": "P4_2/nmc", "property": "orbital make-up of the electronic states", "method": {"name": "r²SCAN+rVV10, with Löwdin's projections of the states", "program": "our DFT code", "known_error": "In our tests on 61 crystals, our DFT code and VASP agreed within 0.05 eV on a centre and 1 point on a share nine times in ten, but another choice of orbitals often changes a share by 10 to 60% of itself, and typically moves a centre by 0.1 eV, or by 0.3 for an early metal's d and 0.7 for a metal's p."}, "notes": ["Our DFT code projects the states on free atoms' orbitals, made orthogonal by Löwdin's method, and our own script averages over energy, so counts and shares are approximate.", "A shell's centre is the mean energy of the middle 80% of its filled states, over all its element's atoms, and its marks are the means around their 10% and 90% points. Its count includes its share of the bonds, so a formally empty shell has one too.", "Energies are from the valence-band top, and states are counted down to −17 eV. A shell may have gaps between its marks, so its centre is a mean and needn't be a level. Weight in a distant band can pull a mark far out, and the centre too.", "The shares of the highest filled and the lowest empty state are means over any states that are degenerate with them. Those within 0.3 eV can differ, since a flatter band nearby can outweigh that state.", "The rest of the states lies in shells that aren't named, such as most elements' outer s, or in no orbital, as between the atoms. Most metals' empty p shells aren't projected on, so their neighbours' counts and shares take in part of that weight.", "These states are calculated without spin–orbit coupling, which would split Rb 4p.", "The remaining notes are on the crystal's structure and ground state.", "Without a U, the gap in r²SCAN+rVV10 of a compound with moments on an open d shell can be several times too narrow.", "r²SCAN+rVV10 can choose the wrong magnetic order, or give one to a crystal that really has none."], "caution": "The crystal's structure or ground state is in some doubt; see the notes after the results.", "structure": {"origin_choice": 2, "cell": {"a": 9.049, "c": 6.933}, "sites": [["Rb", "8g", 0.25, 0.0292, 0.6021], ["Cr", "2a", 0.75, 0.25, 0.75], ["S", "8g", 0.25, 0.5479, 0.0744]], "relaxed_in": "r²SCAN+rVV10", "starting_structure": "a calculated one from the Alexandria database"}, "values": {"filled_shells": {"Rb 4p": {"electrons_per_atom": 6.0, "centre_eV": -11.06, "lower_mark_eV": -11.5, "upper_mark_eV": -10.8}, "Cr 3d": {"electrons_per_atom": 4.8, "centre_eV": -2.54, "lower_mark_eV": null, "upper_mark_eV": -0.2}, "S 3p": {"electrons_per_atom": 5.0, "centre_eV": -2.04, "lower_mark_eV": -3.2, "upper_mark_eV": -0.8}}, "shares_within_0.3_eV_of_the_valence_band_top_percent": {"S 3p": 52, "Cr 3d": 41, "the rest": 7}, "shares_within_0.3_eV_of_the_conduction_band_bottom_percent": {"Cr 3d": 49, "S 3p": 36, "the rest": 15}, "shares_of_the_highest_filled_state_percent": {"S 3p": 57, "Cr 3d": 40, "the rest": 3}, "shares_of_the_lowest_empty_state_percent": {"Cr 3d": 49, "S 3p": 30, "the rest": 21}, "other_spins_edge_below_the_valence_band_top_eV": 0.83, "other_spins_edge_above_the_conduction_band_bottom_eV": 0.82, "top_and_bottom_have_opposite_spins": false}, "ground_state": {"method": "r²SCAN+rVV10", "program": "our DFT code", "energy_above_hull_meV_per_atom": 16, "magnetic_order": "ferromagnetic", "kind_of_order_is_decided_in_this_method": false}, "notes_on_the_results": {"notes": ["Part of Cr 3d lies far down, among the s bands, which pull its lower mark down to −4.9 eV, so that isn't given as a value.", "The highest energy at which Rb 4p holds most of the states is −10.64 eV, and the next band begins 7.05 eV above that.", "The remaining notes are on the crystal's structure and ground state.", "The crystal lies 16 meV per atom above another structure of this formula, one built by analogy with a form of Rb₄SnS₄, in space group P-43n.", "The magnetic order is undecided, since the lowest states are too close to rank with confidence.", "The gap depends on the order: in r²SCAN+rVV10 and on the same k-points, another state, with opposed spins and no net moment, has a gap that is 0.16 eV wider."]}, "run_times": {"this_property": ["Our DFT code, r²SCAN+rVV10 single point with density of states (18 atoms, 36 k-points, 288-point k-mesh for the density of states, spin-polarised): 45 s on 16 vCPUs (AMD EPYC)."]}}